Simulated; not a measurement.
{"formula": "NaAgV2O4F4", "space_group": "P2/c", "property": "refractive index and optical absorption", "method": {"name": "r²SCAN by independent particles, moved to HSE06's gap, without excitons, local fields, phonons or spin–orbit coupling", "program": "dft", "known_error": "In our tests on 54 crystals with direct gaps over 1.2 eV, it missed the refractive index measured below the gap by 3% on average, while Abbe numbers were about a quarter too high, and absorption near the edge was often only half the measured."}, "notes": ["The onsets share the error of HSE06's gap. In our tests on 25 oxides of early transition metals to which it gave 2 to 4 eV, HSE06 missed the measured gap, mostly an edge of absorption, by 0.4 eV on average, and was usually too wide.", "Coordinates of k are in the reciprocal axes of the conventional cell.", "The remaining notes are on the crystal's structure and ground state.", "r²SCAN puts Cu's and Ag's filled d levels too high, so such a compound's gap is typically 0.8 to 1.5 eV too narrow, and can close."], "values": {"refractive_index_at_long_wavelengths": 2.11, "electronic_permittivity": 4.45, "refractive_index_at_589_nm": 2.26, "refractive_index_at_589_nm_by_polarisation": {"at 36° from a": 2.13, "along b": 2.24, "at 38° from c": 2.39}, "birefringence_at_long_wavelengths": 0.187, "birefringence_at_589_nm": 0.262, "abbe_number": 8.2, "onset_of_direct_absorption_at_1_per_μm_eV": 3.15, "onset_above_band_gap_eV": 0.04, "onset_of_direct_absorption_at_10_per_μm_eV": 3.17, "direct_absorption_at_589_nm_per_μm": 0, "efficiency_of_an_ideal_solar_cell_0.5_μm_thick_by_direct_absorption_percent": 3.1}, "structure": {"cell": {"a": 10.233, "b": 5.845, "c": 4.943, "beta": 88.66}, "sites": [["Na", "2e", 0, 0.1749, 0.25], ["Ag", "2f", 0.5, 0.1764, 0.25], ["V", "4g", 0.263, 0.3395, 0.7542], ["O", "4g", 0.3369, 0.4037, 0.063], ["O", "4g", 0.3609, 0.1503, 0.6248], ["F", "4g", 0.1319, 0.1496, 0.8796], ["F", "4g", 0.1411, 0.3945, 0.4647]], "relaxed_in": "r²SCAN", "starting_structure": "a measured one from the Crystallography Open Database"}, "ground_state": {"method": "r²SCAN", "program": "dft", "energy_above_hull_meV_per_atom": 0, "magnetic_order": "none"}, "notes_on_the_results": {"notes": ["Every transition is moved up by 1.15 eV, which makes the least direct gap 3.15 eV, as in HSE06. The band gap in HSE06 is 3.11 eV, and without phonons nothing is absorbed between the two.", "The transition across r²SCAN's least direct gap, at a point near k = (0.39, 0.43, −0.19), is forbidden or nearly so: its Kane energy 2|p|²/m is under 0.01 eV. No transition at that point up to 3.0 eV higher has a mean Kane energy of 1 eV. But absorption is strong just above that gap, so the transition across the least direct gap doesn't describe the edge.", "The polarisations' onsets lie close together: their spread, from where one reaches 1 per μm to where all do, is 0.01 eV.", "Up to 10 eV, the mean ε₂, smoothed, has 7 peaks, of which the lowest in energy and the most prominent are 4.7 at 3.4 eV, 4.5 at 4.0 eV, 4.4 at 5.2 eV and 4.3 at 6.6 eV.", "Sunlight (AM1.5G) offers 1.3 mA/cm² above the band gap of 3.11 eV, of which a film 500 nm thick on a mirror, with no reflection at its front, absorbs 1.2. With only the radiative loss of a perfect absorber with that gap, a film's efficiency would be 3.1%."]}, "run_times": {"this_property": ["HSE06 single point with band energies (24 atoms, 36 k-points, bands at 10 k-points): 2.6 min on 16 vCPUs (Intel Xeon).", "r²SCAN single point with independent-particle optics, 2 runs (24 atoms, 72 k-points): 42 s (1 k-point for the optics, 54 empty bands) and 18 min (87 empty bands) on 4 vCPUs (AMD EPYC).", "Together these used 2.0 vCPU-hours."]}}